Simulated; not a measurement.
{"formula": "Sr9Cu2Zn4O14", "space_group": "C2/m", "property": "lattice thermal conductivity", "of": {"temperature_K": 600}, "method": {"name": "the phonons' Boltzmann equation with three-phonon, four-phonon and isotope scattering, and wave-like tunnelling between branches, on forces from r²SCAN", "program": "The DFT code, phono3py 4.13 and FourPhonon 1.3, with our own scripts for the force constants", "known_error": "In our test of r²SCAN near 300 K on 7 crystals with such strongly damped phonons, it was typically a factor of 1.4 from the measured value, and mostly too low."}, "notes": ["The conductivity is a mean over directions, for the perfect lattice as it is at 0 K, whether or not that survives to this temperature.", "The force constants were fitted to the forces in 70 randomly displaced supercells, with Born charges found by perturbation theory with r²SCAN.", "The strongest bonds set the cubic forces' share, which says little of a loosely held atom.", "The carriers' medians are weighted by the heat that each mode carries, and that of the free path needn't be the product of the other two. These medians follow whichever modes still carry the heat, so more scattering can raise them.", "Branches are counted from the lowest at each wavevector.", "The phonons' mesh has 198 wavevectors, and a listed mode's share of the heat is that of all its equivalent wavevectors together. The modes nearest Γ also stand for the longer waves that the mesh misses, so their shares, and those of the lowest frequencies, depend on the mesh.", "Tunnelling between branches is in the conductivity, and is left out of the shares of the heat and of the medians.", "An element's sites are numbered in the order in which the structure lists them.", "Wavevectors q are in the reciprocal axes of the conventional cell.", "The remaining notes are on the crystal's structure and ground state.", "r²SCAN binds monovalent Cu in oxides too weakly against divalent Cu and the metal, by about 0.1 eV for each Cu atom in our test against measurement. So it makes Cu₂O unstable against CuO and Cu, though the real one is stable.", "r²SCAN puts Cu's and Ag's filled d levels too high, so such a compound's gap is typically 0.8 to 1.5 eV too narrow, and can close."], "caution": "Some of these results are doubtful; see the notes after them.", "values": {"conductivity_W_per_m_K": 1.9, "conductivity_by_axis_W_per_m_K": {"a": 1.8, "b": 2.3, "c": 1.5}, "isotopically_pure_conductivity_W_per_m_K": 1.9, "conductivity_in_100_nm_grains_W_per_m_K": 1.6, "conductivity_by_axis_within_one_100_nm_grain_W_per_m_K": {"a": 1.4, "b": 2.1, "c": 1.3}, "frequency_below_which_heat_is_carried_in_100_nm_grains_cm-1": {"50%": 55, "90%": 156}, "percent_of_heat_by_the_lowest_three_branches_in_100_nm_grains": 56, "lattice_thermal_diffusivity_mm2_per_s": 0.72, "isochoric_heat_capacity_MJ_per_m3_K": 2.58, "heat_carriers": {"median_free_path_nm": 16, "median_speed_km_per_s": 2.5, "median_lifetime_ps": 6.0, "percent_of_heat_capacity_that_carries_half_the_heat": 0.53}, "frequency_below_which_heat_is_carried_cm-1": {"50%": 52, "90%": 140}, "percent_of_heat_by_frequency_cm-1": {"0 to 20": 7, "20 to 40": 30, "40 to 60": 26, "60 to 80": 12, "80 to 100": 8, "100 to 120": 5, "120 to 140": 3, "140 to 160": 2, "160 to 180": 2, "180 to 200": 1, "over 200": 4}, "percent_of_heat_by_branch": {"1": 26, "2": 20, "3": 17, "4": 5, "5": 5, "6": 2, "7 to 87": 24}, "modes_that_carry_the_most_heat": [{"branch": 3, "at": "q = (1/3, 1/11, 0)", "equivalent_wavevectors": 4, "frequency_cm-1": 52, "speed_km_per_s": 5.0, "lifetime_ps": 6.5, "percent_of_heat": 3.8}, {"branch": 2, "at": "q = (1/3, 0, 0)", "equivalent_wavevectors": 2, "frequency_cm-1": 15, "speed_km_per_s": 2.9, "lifetime_ps": 65, "percent_of_heat": 3.8}, {"branch": 1, "at": "q = (0, 1/11, 0)", "equivalent_wavevectors": 2, "frequency_cm-1": 23, "speed_km_per_s": 2.8, "lifetime_ps": 31, "percent_of_heat": 3.6}, {"branch": 1, "at": "q = (1/3, 0, 0)", "equivalent_wavevectors": 2, "frequency_cm-1": 13, "speed_km_per_s": 2.6, "lifetime_ps": 73, "percent_of_heat": 3.4}, {"branch": 3, "at": "q = (1/3, 0, 0)", "equivalent_wavevectors": 2, "frequency_cm-1": 29, "speed_km_per_s": 5.7, "lifetime_ps": 14, "percent_of_heat": 3.1}, {"branch": 3, "at": "q = (0, 1/11, 0)", "equivalent_wavevectors": 2, "frequency_cm-1": 45, "speed_km_per_s": 5.1, "lifetime_ps": 8.0, "percent_of_heat": 3.1}, {"branch": 1, "at": "q = (0, 1/11, 1/3)", "equivalent_wavevectors": 4, "frequency_cm-1": 34, "speed_km_per_s": 2.4, "lifetime_ps": 15, "percent_of_heat": 2.2}, {"branch": 1, "at": "q = (1/3, 1/11, −1/3)", "equivalent_wavevectors": 4, "frequency_cm-1": 36, "speed_km_per_s": 2.4, "lifetime_ps": 15, "percent_of_heat": 2.1}], "heat_capacity_weighted_anharmonic_linewidth_percent_of_frequency": 6.3, "cubic_forces_at_classical_thermal_displacements_percent_of_harmonic": 28, "four_phonon_percent_of_heat_carrying_phonons_scattering": 12, "tunnelling_percent_of_conductivity": 31}, "structure": {"cell": {"a": 22.109, "b": 3.614, "c": 11.298, "beta": 98.62}, "sites": [["Sr", "2a", 0, 0, 0], ["Sr", "4i", 0.0096, 0, 0.3087], ["Sr", "4i", 0.1866, 0, 0.3977], ["Sr", "4i", 0.1862, 0, 0.7251], ["Sr", "4i", 0.1934, 0, 0.0703], ["Cu", "4i", 0.3933, 0, 0.1238], ["Zn", "4i", 0.3899, 0, 0.7972], ["Zn", "4i", 0.3975, 0, 0.4616], ["O", "4i", 0.0811, 0, 0.5906], ["O", "4i", 0.0936, 0, 0.1437], ["O", "4i", 0.2974, 0, 0.7689], ["O", "4i", 0.3033, 0, 0.4297], ["O", "4i", 0.3095, 0, 0.0986], ["O", "4i", 0.4114, 0, 0.6355], ["O", "4i", 0.4748, 0, 0.1497]], "relaxed_in": "r²SCAN", "starting_structure": "a measured one from the Crystallography Open Database"}, "ground_state": {"method": "r²SCAN", "program": "dft", "energy_above_hull_meV_per_atom": 2, "magnetic_order": "none"}, "notes_on_the_results": {"notes": ["The conductivity would be 10% higher without four-phonon scattering, and 1% lower in the relaxation-time approximation.", "Our own correction for the longest sound waves, which phono3py's mesh samples poorly, gives 10% of the conductivity.", "The grains' walls are taken to scatter every phonon. The conductivity in grains includes 0.57 W/(m K) of tunnelling, which was calculated again with the walls' scattering added to the modes' widths. The values by axis within one grain include tunnelling.", "Tunnelling isn't calculated again for the mean values without four-phonon scattering and with one isotope of each element, but is held at 0.57 W/(m K).", "By the fitted force constants, the lowest optical mode at Γ is 67 cm⁻¹, moving the atoms mostly along c, with 85% of its kinetic energy on Sr (38% on Sr2 and 25% on Sr1) and 10% on O; and the lowest mode of the waves that double the cell, at the zone-boundary point q = (1, 0, 0), is 34 cm⁻¹, moving the atoms mostly along b, with 61% of its kinetic energy on Sr (20% on Sr3 and 19% on Sr4), 20% on Zn (12% on Zn2) and 16% on O. Under 40 cm⁻¹ the fit can be off by tens of cm⁻¹, and can hide a weak instability. A mode can be low because its atoms are heavy, so these shares needn't show which atom is held most loosely.", "At 600 K its phonons are strongly damped. Heat then also shifts their frequencies, which is left out, and can change the value by a third or more.", "A separate calculation of its harmonic spectrum, by frozen waves, found no imaginary mode at its own wavevectors."]}, "run_times": {"this_property": ["Drawing of randomly displaced supercells: 2 s on 4 vCPUs (AMD EPYC).", "r²SCAN single point, 72 runs: from 12 s (145 atoms, 1 k-point) to 69 s (145 atoms, 2×2×2 k-mesh) on 16 vCPUs, summing to 29 min.", "r²SCAN single point, 2 runs (87 atoms, 2 k-points): 33 to 35 s each on 4 vCPUs (AMD EPYC).", "r²SCAN DFPT permittivity and Born charges with their ground state (29 atoms, 40 k-points, further k-points of its own for the field's response): 59 s on 16 vCPUs (AMD EPYC).", "phono3py and FourPhonon, phonon Boltzmann transport with three-phonon scattering and randomly sampled four-phonon processes, after a fit of force constants to given forces (29 atoms, 198 three-phonon q-points): 13 min on 16 vCPUs (AMD EPYC).", "Together these used 11 vCPU-hours."]}}